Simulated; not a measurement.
{"formula": "LiSr3RuO6", "space_group": "R-3c", "property": "orbital make-up of the electronic states", "method": {"name": "r²SCAN, with Löwdin's projections of the states", "program": "our DFT code", "known_error": "In our tests on 61 crystals, our DFT code and VASP agreed within 0.05 eV on a centre and 1 point on a share nine times in ten, but another choice of orbitals often changes a share by 10 to 60% of itself, and typically moves a centre by 0.1 eV, or by 0.3 for an early metal's d and 0.7 for a metal's p."}, "notes": ["Our DFT code projects the states on free atoms' orbitals, made orthogonal by Löwdin's method, and our own script averages over energy, so counts and shares are approximate.", "A shell's centre is the mean energy of the middle 80% of its filled states, over all its element's atoms, and its marks are the means around their 10% and 90% points. Its count includes its share of the bonds, so a formally empty shell has one too.", "What a shell has below the lowest energy that is counted, as in the 2s bands of N, O and F, is left out, so its count can be short.", "Energies are from the valence-band top, and states are counted down to −12 eV. A shell may have gaps between its marks, so its centre is a mean and needn't be a level. Weight in a distant band can pull a mark far out, and the centre too.", "The shares of the highest filled and the lowest empty state are means over any states that are degenerate with them. Those within 0.3 eV can differ, since a flatter band nearby can outweigh that state.", "The rest of the states lies in shells that aren't named, such as most elements' outer s, or in no orbital, as between the atoms. Most metals' empty p shells aren't projected on, so their neighbours' counts and shares take in part of that weight.", "The empty d shell of Sr is projected on for the shares, and not for the counts.", "The d shell of Sr is wide enough to take in part of the neighbours' states, so its weight in the filled states can be too high.", "The remaining notes are on the crystal's structure and ground state.", "r²SCAN can choose the wrong magnetic order, or give one to a crystal that really has none."], "caution": "The crystal's structure or ground state is in some doubt; see the notes after the results.", "values": {"filled_shells": {"Ru 4d": {"electrons_per_atom": 5.6, "centre_eV": -3.98, "lower_mark_eV": -5.2, "upper_mark_eV": -0.1}, "O 2p": {"electrons_per_atom": 5.1, "centre_eV": -2.18, "lower_mark_eV": -4.5, "upper_mark_eV": -0.7}}, "shares_within_0.3_eV_of_the_valence_band_top_percent": {"O 2p": 53, "Ru 4d": 38, "Sr 4d": 5, "the rest": 4}, "shares_within_0.3_eV_of_the_conduction_band_bottom_percent": {"Ru 4d": 61, "O 2p": 31, "Sr 4d": 5, "the rest": 3}, "shares_of_the_highest_filled_state_percent": {"O 2p": 57, "Ru 4d": 37, "Sr 4d": 3, "the rest": 3}, "shares_of_the_lowest_empty_state_percent": {"Ru 4d": 59, "O 2p": 29, "Sr 4d": 8, "the rest": 3}}, "structure": {"cell": {"a": 9.643, "c": 11.088}, "sites": [["Li", "6a", 0, 0, 0.25], ["Sr", "18e", 0.3587, 0, 0.25], ["Ru", "6b", 0, 0, 0], ["O", "36f", 0.0216, 0.1739, 0.395]], "relaxed_in": "r²SCAN", "starting_structure": "a calculated one from the Materials Project"}, "ground_state": {"method": "r²SCAN", "program": "our DFT code", "energy_above_hull_meV_per_atom": 0, "magnetic_order": "antiferromagnetic"}, "notes_on_the_results": {"notes": ["The remaining notes are on the crystal's structure and ground state.", "Without a U, the gap in r²SCAN of a compound with moments on an open d shell can be several times too narrow.", "The ground state leaves out spin–orbit coupling, which is strong on Ru, and can change or remove the moments, and with them the order and any gap."]}, "run_times": {"this_property": ["Our DFT code, r²SCAN single point with density of states, 2 runs (22 atoms, 4×4×4 k-mesh, 9×9×9 k-mesh for the density of states, spin-polarised): 55 to 69 s each on 16 vCPUs (AMD EPYC).", "Of these, the runs added for the analysis of the shells (methods run: r²SCAN) used 18 vCPU-minutes.", "Of these, the runs added for the analysis of the band edges (methods run: r²SCAN) used 15 vCPU-minutes.", "A calculation may also rest on runs that weren't added for it."]}}